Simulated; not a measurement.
{"formula": "C14H12CdN4O5S2", "space_group": "C2/c", "property": "band gap under pressure", "method": {"name": "r²SCAN+rVV10, from cells of slightly less and more volume with the shape and atoms relaxed, at 0 K", "program": "dft", "known_error": "In our tests of r²SCAN on nine mostly stiff crystals without moments, the gap's dE/d ln V was on average 1.0 eV from the measured one and its dE/dP 7 meV per GPa, though a soft crystal's error per GPa can be many times that."}, "notes": ["Its molecules, chains or layers are only weakly bound to one another, so the modulus, and any slope per GPa, is rough.", "The remaining notes are on the crystal's structure and ground state.", "The gap in r²SCAN+rVV10 is typically 20 to 30% too narrow, by our tests."], "caution": "Some of these results are doubtful; see the notes after them.", "values": {"gap_slope_with_pressure_meV_per_GPa": 7.1, "gap_slope_with_log_volume_eV": -0.11, "least_direct_gap_slope_with_log_volume_eV": null, "hydrostatic_bulk_modulus_GPa": 15.6}, "structure": {"cell": {"a": 24.252, "b": 9.835, "c": 7.176, "beta": 91.37}, "sites": [["Cd", "4c", 0.25, 0.25, 0], ["C", "8f", 0.0497, 0.1304, 0.3923], ["C", "8f", 0.0718, 0.3723, 0.3329], ["C", "8f", 0.0859, 0.2355, 0.3157], ["C", "8f", 0.1071, 0.4697, 0.2646], ["C", "8f", 0.1346, 0.2017, 0.2268], ["C", "8f", 0.1549, 0.4276, 0.1796], ["C", "8f", 0.2175, 0.0767, 0.6116], ["O", "4e", 0, 0.6389, 0.25], ["O", "8f", 0.0078, 0.1601, 0.4788], ["O", "8f", 0.0642, 0.0041, 0.3611], ["N", "8f", 0.1681, 0.2962, 0.1593], ["N", "8f", 0.2396, 0.0226, 0.0619], ["H", "8f", 0.0031, 0.2997, 0.6449], ["H", "8f", 0.0338, 0.4023, 0.3974], ["H", "8f", 0.0372, 0.0573, 0.923], ["H", "8f", 0.0969, 0.4235, 0.7742], ["H", "8f", 0.1469, 0.0966, 0.2103], ["H", "8f", 0.1837, 0.5, 0.1229], ["S", "8f", 0.1866, 0.2141, 0.6813]], "relaxed_in": "r²SCAN+rVV10", "starting_structure": "a measured one from the Crystallography Open Database"}, "ground_state": {"method": "r²SCAN+rVV10", "program": "dft", "energy_above_hull_meV_per_atom": 228, "band_gap_eV": 2.5, "magnetic_order": "none"}, "notes_on_the_results": {"notes": ["With 2% less and more volume (steps of 0.02 in ln V), and the shape and atoms relaxed, the pressure changes by +0.34 and −0.29 GPa, which is a bulk modulus of 15.6 GPa. Each 1% of volume changes a by 0.35%, b by 0.25% and c by 0.38%, and the angles too.", "The r²SCAN+rVV10 gap changes by −1 meV when squeezed and by −5 meV when stretched, so dE/d ln V is −0.11 eV and dE/dP is 7.1 meV per GPa. The two sides differ, so that slope is rough.", "The least direct gap changes by −13 meV when squeezed and by −7 meV when stretched. Those make no single slope. The squeezed side alone gives a dE/d ln V of 0.65 eV and the stretched side −0.34, and neither counts as a result.", "A slope of under 1 eV in the volume is within the method's error, so even its sign is unsure.", "The remaining notes are on the crystal's structure and ground state.", "Its volume ends 6% smaller than in the measured structure from which it began. The calculation leaves out thermal and zero-point expansion."]}, "run_times": {"this_property": ["r²SCAN+rVV10 relaxation in a fixed cell, 9 runs (76 atoms, 48 k-points): from 26 s (4 steps) to 3.0 min (8 steps) on 16 vCPUs, summing to 14 min.", "r²SCAN+rVV10 single point with band energies, 3 runs (76 atoms, 12 k-points): from 30 s to 66 s (both of those: bands at 29 k-points) on 16 vCPUs, summing to 2.1 min.", "Together these used 4.2 vCPU-hours."]}}